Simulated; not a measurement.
{"formula": "Ca8RhPd2", "space_group": "Cm", "property": "plasma frequency and Fermi velocity", "method": {"name": "r²SCAN", "program": "The DFT code and BoltzTraP2 26.3.1", "known_error": "In our tests on 28 metals, its plasma frequencies missed the measured ones by 13% in the median and were mostly too high, most of all in the magnets Fe and FeSn, at 1.7 and 2.6 times the measured."}, "notes": ["BoltzTraP2 interpolated the bands from 1370 irreducible k-points. The sums over the Fermi surface are at 300 K, without spin–orbit coupling. The plasma frequency is Drude's, unscreened. All electrons are taken to have one mean free path λ, which isn't calculated. Correlations that make electrons heavier are left out."], "values": {"plasma_frequency_eV": 2.44, "rms_fermi_velocity_1e5_m_per_s": 3.53, "resistivity_times_mean_free_path_1e-16_ohm_m2": 31.2, "lowest_plasma_frequency_eV": 2.17, "highest_plasma_frequency_eV": 2.71, "resistivity_times_mean_free_path_along_best_axis_1e-16_ohm_m2": 24.9, "resistivity_times_mean_free_path_along_worst_axis_1e-16_ohm_m2": 39.9}, "structure": {"cell": {"a": 8.629, "b": 12.937, "c": 6.446, "beta": 110.89}, "sites": [["Ca", "2a", 0, 0, 0], ["Ca", "2a", 0.3006, 0, 0.6228], ["Ca", "4b", 0.1377, 0.301, 0.7878], ["Ca", "4b", 0.357, 0.3702, 0.3855], ["Ca", "4b", 0.4397, 0.1337, 0.1781], ["Rh", "2a", 0.6421, 0, 0.0102], ["Pd", "4b", 0.1654, 0.1846, 0.3329]], "relaxed_in": "r²SCAN", "starting_structure": "a calculated one from the Alexandria database"}, "ground_state": {"method": "r²SCAN", "program": "dft", "energy_above_hull_meV_per_atom": 78, "magnetic_order": "none"}, "notes_on_the_results": {"notes": ["The plasma frequency is 2.71 eV along c, 2.42 along b and 2.17 normal to the bc plane, with a root mean square of 2.44. On their own k-mesh, these sums have 0.56 states per eV and atom at the Fermi level.", "The resistivity times λ is 24.9 × 10⁻¹⁶ Ω m² at 2° from c, 32.4 along b and 39.9 at 2° from the normal to the bc plane, with a harmonic mean of 31.2."]}, "run_times": {"this_property": ["r²SCAN single point with band energies, 7 runs (11 atoms, 150 k-points): from 19 s (bands at 69 k-points) to 2.7 min (bands at 1,370 k-points) on 16 vCPUs, summing to 6.5 min.", "BoltzTraP2, band interpolation and Boltzmann transport, 4 runs (11 atoms, 6 bands): from 2 s (69 irreducible k-points) to 9 s (1,370 irreducible k-points) on 4 vCPUs (AMD EPYC), summing to 17 s.", "Together these used 1.8 vCPU-hours."]}}